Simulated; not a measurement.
{"conductor": "CuAl2 (θ phase)", "grain_boundary": "asymmetric 54° boundary (-10 -3 -1)/(9 4 -3)", "series": ["Asymmetric high-angle grain boundaries in CuAl2 (θ phase)"], "method_of_the_energies": "Plane-wave PAW DFT in our DFT code, at 0 K, without vibrations or spin–orbit coupling. The periodic cell has 318 atoms, and two boundaries about 15 Å apart, which an inversion makes alike. r²SCAN relaxed its atoms (to 0.015 eV/Å, on a coarser mesh, and without the program's test for saddles) and its third vector. The energies are single points on a mesh of 64 k-points in the whole zone, in 2 layers along the normal, with a Gaussian smearing of 0.15 eV extrapolated to none, and with the search for lower electronic states on. Those in PBEsol and RPBE are on r²SCAN's structures, scaled evenly to each method's own bulk volume. The plane waves fade out smoothly around 450 eV in r²SCAN, 450 eV in PBEsol and 450 eV in RPBE. The boundary's energy is the excess over the perfect crystal, strained as each grain is, on the same k-points in the plane, so that much of their error cancels.", "method_of_the_resistance": "Landauer transmission at zero bias between two semi-infinite perfect crystals, from plane-wave PAW DFT in our DFT code, in r²SCAN, PBEsol and LAK (the meta-GGA of Lebeda, Aschebrock and Kümmel), all on one structure. The junction's potential comes from a slab of 476 atoms, with about 15 Å or more of each crystal, k-points that span 38 Å or more, a Gaussian smearing of 0.1 eV and no search for lower electronic states. Each crystal's potential comes from a bulk run of its own. The plane waves fade out smoothly around 450 eV in r²SCAN, 360 eV in PBEsol and 570 eV in LAK. The conductance per area, G, is averaged over the electrons' energies at 300 K, with the atoms at rest, and is summed over 32 inequivalent k-points in r²SCAN, on a fixed mesh of 10×6. With G₁ and G₂ the perfect crystals' ballistic conductances, the specific resistance is 1/G − (1/G₁ + 1/G₂)/2, a formula that takes the arriving electrons' directions to be randomised. 1 fΩ m² is 10⁻¹⁵ Ω m². The junction is one boundary of the periodic cell, cut midway to the next on each side, and not relaxed again. The program's second, refined self-consistent run was left out.", "structure_found_by": "Learned potentials only proposed the structures. 4 independent searches, and one more from their best, made 8,662 trials on the learned NEP89 and PET-MAD-XS, many with annealing, that varied the grains' slide and the boundary's number of atoms, and exchanged unlike atoms, at the crystal's own composition. The learned PET-MAD ranked the best, and another learned potential annealed the lowest again. r²SCAN relaxed 14 candidates, and this is the lowest that ended soundly, as the relaxation's mesh ranked them. No larger repeat was tried, and the search kept the boundary to a layer about 10 Å thick.", "tests": "These tests began from our usual meshes, which have a single layer of k-points along the normal. We tested one randomly drawn high-angle boundary in each of nine conductors, in r²SCAN. Grains about 1.7 times as thick changed the energy by at most 3%. Outside MoSi2, they changed the resistance by 4% in Cu and by under 2% in the rest. In six, 18 Å of each crystal in place of 11, and a finer sum over k-points, each changed the resistance by under 1%. MoSi2's changed by 7% with a longer slab and by 2% with a finer sum. Searches twice as long, from other seeds, changed the energy by at most 1.9% for eight boundaries in elemental metals and eight in compounds, but two of their resistances by 5 and 9%. For one boundary each in CoAl, RhAl, IrAl, NiSi and NiSi2, 22 Å of each crystal in place of 15 changed the resistance by at most 0.4%, though a crystal's potential had strayed by up to 0.5 eV. On 15 ordered grain boundaries in 11 conductors, 25 Å of each crystal in the slab changed the resistance by at most 0.5%. As a second code, SIESTA with TBtrans repeated 21 of our smaller general boundaries and faults in PBEsol, on the same structures and by the same formula. Of those, 9 had guests, and all were drawn at random. Our DFT code's whole resistance differed from SIESTA's by a median 0.9%, and by at most 19%.", "lab_check": "We found no usable measurement of the resistance of a boundary or fault in such a compound. On elemental metals' clean boundaries this method missed its lab check, as in earlier studies, since real polycrystals resisted up to several times as much. These energies haven't been compared with measurements.", "geometry": {"chosen": "At random, from the boundaries with unlike planes on the two sides that fit a small periodic cell, are turned by over 15° and lie over 10° from a symmetric one. It stands for a general boundary, but isn't a draw from a real film's.", "lower grain": {"plane": "(-10 -3 -1)", "along_x": "[1 -3 -1]"}, "upper grain": {"plane": "(9 4 -3)", "along_x": "[1 -3 -1]"}, "disorientation_deg": 54, "that_smallest_equivalent_rotation's_axis_from_the_boundary's_normal_deg": 65, "largest_strain_of_either_grain_in_the_plane_percent": 0.54, "r²SCAN_lattice_constants_A": [6.001, 6.001, 4.8]}, "doubts": ["Some of these results are doubtful; see the notes after them."], "energy_J_m2": {"r²SCAN": 0.55, "PBEsol": 0.57, "RPBE": 0.48}, "resistance": {"r²SCAN": {"specific_resistance_fOhm_m2": 1.02, "conductance_per_fOhm_m2": 0.4776, "perfect_crystal's_ballistic_conductance_per_fOhm_m2": {"lower grain": 0.932, "upper grain": 0.937}, "percent_of_channels_reflected": {"lower grain": 48.8, "upper grain": 49.0}, "percent_that_must_reflect_for_want_of_a_channel_at_the_same_wavevector_of_this_cell": {"lower grain": 4.0, "upper grain": 4.0}, "change_in_the_resistance_on_every_other_k_point_percent": 3.4}, "PBEsol": {"specific_resistance_fOhm_m2": 0.964, "conductance_per_fOhm_m2": 0.5012, "perfect_crystal's_ballistic_conductance_per_fOhm_m2": {"lower grain": 0.965, "upper grain": 0.973}, "percent_of_channels_reflected": {"lower grain": 48.1, "upper grain": 48.5}, "percent_that_must_reflect_for_want_of_a_channel_at_the_same_wavevector_of_this_cell": {"lower grain": 3.0, "upper grain": 4.0}, "change_in_the_resistance_on_every_other_k_point_percent": 2.8}, "LAK": {"specific_resistance_fOhm_m2": 1.05, "conductance_per_fOhm_m2": 0.4664, "perfect_crystal's_ballistic_conductance_per_fOhm_m2": {"lower grain": 0.915, "upper grain": 0.921}, "percent_of_channels_reflected": {"lower grain": 49.0, "upper grain": 49.3}, "percent_that_must_reflect_for_want_of_a_channel_at_the_same_wavevector_of_this_cell": {"lower grain": 4.0, "upper grain": 4.0}, "change_in_the_resistance_on_every_other_k_point_percent": 3.3}}, "its_range_across_methods_as_percent_of_their_mean": 8.9, "resistivity_that_one_such_boundary_across_a_line_every_10_nm_would_add_uOhm_cm": {"r²SCAN": 10.2, "PBEsol": 9.64, "LAK": 10.5}, "resistance_over_that_of_a_wall_that_scatters_every_electron_at_random": {"r²SCAN": 0.96, "PBEsol": 0.93, "LAK": 0.97}, "copper_by_the_same_methods": {"of": "the mean of six asymmetric high-angle grain boundaries", "specific_resistance_fOhm_m2": {"r²SCAN": 0.185, "PBEsol": 0.184, "LAK": 0.19}, "this_one's_over_that": {"r²SCAN": 5.5, "PBEsol": 5.2, "LAK": 5.5}}, "another_form_of_this_boundary": {"about": "In r²SCAN, the highest form on which one of the searches ended, as the relaxation's mesh ranked them.", "energy_J_m2": 0.55, "specific_resistance_fOhm_m2": 1.04}, "the_boundary": {"about": "In r²SCAN, against the perfect crystal with as many atoms. An atom is disturbed if its dozen or so nearest neighbours lie, as a root mean square, over 0.24 Å from their places on either side, where one of the wrong element counts as missing.", "repeat's_area_A2": 151.6, "excess_volume_A3_per_A2": 0.04, "disturbed_atoms_per_nm2": 48.8, "thickness_of_their_layer_A": 9.2, "change_in_pairs_within_2.96_A_per_nm2": {"Al–Al": 21.1, "Al–Cu": -5.9, "Cu–Cu": 0.7}, "shortest_distances_A": {"Al–Al": {"here": 2.6, "in_the_bulk": 2.7}, "Al–Cu": {"here": 2.38, "in_the_bulk": 2.56}, "Cu–Cu": {"here": 2.37, "in_the_bulk": 2.4}}, "roomiest_hole's_distance_to_its_atoms_A": {"here": 2.15, "in_the_bulk": 1.85}}, "structure": {"repeat_in_the_plane_A": [[9.7878, 0.0, 0.0], [1.8399, 15.4902, 0.0]], "lower_crystal": {"fills_the_heights_below_A": 0.0, "vectors_A": [[-9.7878, 0.0, 0.0], [-1.8399, -15.4902, 0.0], [1.2216, -4.6229, 0.5707]], "atoms_A": [["Cu", 12.544, 15.956, 1.858], ["Cu", 11.933, 18.267, 1.567], ["Al", 9.513, 13.695, -0.042], ["Al", 13.742, 17.286, 0.042], ["Al", 12.597, 14.466, -0.218], ["Al", 10.659, 16.515, 0.218]]}, "atoms_between_A": [["Al", 2.106, 1.779, 0.097], ["Cu", 7.045, 14.338, 0.134], ["Al", 8.833, 1.008, 0.215], ["Al", 4.023, 9.852, 0.306], ["Cu", 7.657, 12.036, 0.363], ["Al", 10.717, 9.079, 0.45], ["Al", 5.158, 12.687, 0.546], ["Cu", 8.262, 9.707, 0.661], ["Al", 2.147, 11.915, 0.727], ["Al", 5.264, 5.179, 0.978], ["Cu", 8.882, 7.396, 1.018], ["Al", 2.157, 4.43, 1.144], ["Al", 6.425, 7.982, 1.167], ["Cu", 9.48, 5.078, 1.336], ["Al", 3.332, 7.262, 1.348], ["Al", 6.477, 0.611, 1.49], ["Cu", 10.083, 2.762, 1.619], ["Al", 5.257, 15.336, 1.719], ["Al", 7.615, 3.415, 1.818], ["Cu", 0.927, 0.464, 1.917], ["Al", 9.573, 11.474, 1.937], ["Al", 4.541, 2.619, 1.993], ["Al", 6.355, 10.641, 2.008], ["Cu", 3.442, 13.652, 2.14], ["Al", 10.695, 14.316, 2.242], ["Cu", 3.984, 11.327, 2.399], ["Al", 7.523, 13.529, 2.468], ["Al", 1.0, 6.808, 2.638], ["Cu", 4.603, 8.975, 2.645], ["Al", 2.128, 9.665, 2.777], ["Al", 7.7, 6.063, 2.853], ["Cu", 5.23, 6.681, 3.009], ["Al", 8.927, 8.906, 3.022], ["Al", 2.207, 2.186, 3.298], ["Cu", 5.823, 4.373, 3.361], ["Al", 8.902, 1.423, 3.394], ["Al", 3.346, 4.99, 3.493], ["Cu", 6.397, 2.06, 3.635], ["Al", 10.088, 4.27, 3.69], ["Cu", 8.859, 15.255, 3.797], ["Al", 2.198, 12.43, 3.88], ["Cu", 9.488, 12.957, 3.946], ["Al", 5.155, 12.878, 4.001], ["Al", 4.563, 0.313, 4.12], ["Al", 7.684, 11.203, 4.17], ["Al", 3.384, 15.135, 4.226], ["Al", 6.568, 8.518, 4.29], ["Cu", 10.215, 10.717, 4.317], ["Al", 3.424, 7.615, 4.449], ["Cu", 1.033, 8.362, 4.61], ["Al", 4.283, 10.236, 4.703], ["Al", 7.768, 3.822, 4.966], ["Cu", 1.558, 6.053, 5.041], ["Cu", 7.354, 13.621, 5.062], ["Al", 4.602, 3.085, 5.147], ["Al", 8.924, 6.686, 5.166], ["Al", 6.061, 5.98, 5.298], ["Cu", 2.179, 3.688, 5.327], ["Al", 10.639, 14.625, 5.403], ["Cu", 7.757, 1.345, 5.618], ["Cu", 2.837, 1.209, 5.704], ["Al", 0.372, 2.034, 5.913], ["Al", 9.144, 9.327, 6.011], ["Cu", 2.935, 13.618, 6.147], ["Al", 2.065, 11.16, 6.229], ["Al", 8.988, 12.073, 6.317], ["Al", 6.404, 10.256, 6.353], ["Al", 5.379, 14.273, 6.41], ["Cu", 4.574, 11.861, 6.461], ["Al", 3.275, 5.608, 6.72], ["Al", 4.873, 7.98, 6.737], ["Al", 2.06, 8.288, 6.842], ["Cu", 7.345, 7.878, 6.867], ["Al", 10.275, 4.676, 6.948], ["Cu", 7.867, 5.406, 7.02], ["Al", 5.935, 1.866, 7.189], ["Cu", 8.301, 3.067, 7.356], ["Al", 5.562, 4.472, 7.48], ["Al", 7.836, 14.507, 7.55], ["Al", 2.672, 2.769, 7.563], ["Al", 1.503, 0.159, 7.697], ["Al", 10.812, 13.459, 7.804], ["Al", 8.499, 0.672, 7.871], ["Cu", 8.14, 10.205, 8.025], ["Cu", 3.981, 0.597, 8.079], ["Al", 3.844, 10.053, 8.165], ["Al", 6.297, 12.087, 8.345], ["Cu", 1.498, 6.44, 8.456], ["Al", 10.554, 10.679, 8.49], ["Al", 3.481, 12.721, 8.527], ["Al", 9.336, 8.092, 8.726], ["Cu", 8.729, 12.445, 8.779], ["Al", 6.909, 6.462, 8.919], ["Al", 3.895, 7.036, 9.062], ["Al", 6.2, 9.087, 9.084], ["Cu", 4.579, 2.806, 9.131], ["Al", 0.309, 2.597, 9.174], ["Cu", 2.0, 8.674, 9.361], ["Al", 7.023, 3.342, 9.533], ["Al", 2.704, 4.559, 9.533], ["Al", 9.338, 5.327, 9.556], ["Cu", 9.442, 14.604, 9.58], ["Al", 5.188, 14.398, 9.833], ["Cu", 5.159, 5.016, 9.958], ["Al", 5.722, 0.747, 9.985], ["Al", 2.13, 15.112, 10.06], ["Al", 2.647, 1.579, 10.173], ["Cu", 2.63, 10.899, 10.191], ["Cu", 8.207, 1.287, 10.407], ["Al", 8.209, 10.606, 10.49], ["Al", 10.588, 12.59, 10.595], ["Al", 5.104, 11.369, 10.659], ["Al", 7.512, 13.373, 10.77], ["Cu", 5.677, 7.231, 10.832], ["Al", 1.483, 6.87, 11.021], ["Cu", 3.283, 13.08, 11.025], ["Al", 3.817, 8.899, 11.173], ["Al", 8.209, 7.709, 11.19], ["Cu", 8.823, 3.481, 11.237], ["Al", 10.553, 9.619, 11.369], ["Al", 4.577, 3.172, 11.616], ["Cu", 6.308, 9.365, 11.649], ["Al", 6.944, 5.169, 11.719], ["Al", 1.455, 3.953, 11.791], ["Cu", 3.895, 15.248, 11.872], ["Al", 3.838, 5.91, 11.953], ["Al", 9.461, 14.939, 12.123], ["Cu", 9.374, 5.644, 12.15], ["Al", 0.197, 1.452, 12.24], ["Al", 4.525, 0.222, 12.341], ["Al", 6.942, 2.181, 12.448], ["Cu", 6.915, 11.533, 12.448], ["Al", 2.684, 11.221, 12.71], ["Cu", 2.656, 1.917, 12.727], ["Al", 5.076, 13.222, 12.836], ["Al", 9.391, 11.98, 12.932], ["Cu", 9.979, 7.792, 13.035], ["Al", 2.012, 13.967, 13.054], ["Cu", 7.554, 13.684, 13.301], ["Al", 5.751, 7.524, 13.331], ["Al", 8.119, 9.49, 13.426], ["Al", 2.651, 8.26, 13.517], ["Cu", 3.267, 4.073, 13.598], ["Al", 5.021, 10.254, 13.641], ["Al", 8.823, 3.795, 13.805], ["Cu", 10.585, 9.953, 13.9], ["Al", 1.391, 5.758, 13.974], ["Al", 5.73, 4.547, 14.055], ["Cu", 6.34, 0.353, 14.141], ["Al", 8.099, 6.524, 14.177], ["Al", 2.1, 0.066, 14.405], ["Cu", 3.861, 6.236, 14.473], ["Al", 4.479, 2.041, 14.527], ["Al", 8.808, 0.826, 14.597], ["Cu", 11.206, 12.124, 14.725], ["Al", 1.371, 2.813, 14.743], ["Cu", 6.954, 2.515, 14.987], ["Al", 6.968, 11.837, 14.987], ["Al", 9.354, 13.814, 15.121]], "upper_crystal": {"fills_the_heights_above_A": 15.154, "vectors_A": [[-9.7878, 0.0, 0.0], [-1.8399, -15.4902, 0.0], [3.0558, -3.7233, 0.5697]], "atoms_A": [["Cu", 6.937, 11.528, 12.445], ["Cu", 6.328, 9.365, 11.596], ["Al", 3.898, 12.594, 15.191], ["Al", 8.13, 9.493, 13.407], ["Al", 6.981, 11.836, 14.982], ["Al", 5.047, 10.251, 13.617]]}}, "notes_on_the_results": {"doubts": ["In r²SCAN: a crystal's potential in the slab strays from its bulk's by over 0.15 eV somewhere, so the slab may be too short."]}, "run_times": ["r²SCAN relaxation of the bulk, in our DFT code (6 atoms): 52 s on 16 vCPUs (AMD EPYC).", "r²SCAN relaxation of the two strained crystals, in our DFT code (6 atoms): 31 s on one H100.", "search for the boundary's low forms, on the learned potentials NEP89, PET-MAD-XS and PET-MAD, 5 runs: 7,934 to 8,062 s each on 32 vCPUs (AMD EPYC).", "anneals by molecular dynamics, and relaxations with a learned potential, and not DFT, 2 runs (312 to 318 atoms): 621 to 1,080 s each on one shared H100.", "r²SCAN relaxation of a form of the boundary, in our DFT code, 14 runs (312 to 318 atoms): 440 to 1,374 s each on 32 vCPUs (AMD EPYC, Intel Xeon).", "r²SCAN single points of the grains' perfect crystals, in our DFT code (6 atoms): 21 s on 16 vCPUs (AMD EPYC).", "r²SCAN single point of the bicrystal, in our DFT code, 2 runs (312 to 318 atoms): 99 to 114 s each on one H100.", "r²SCAN single points of the grains' perfect crystals, in our DFT code (6 atoms): 26 s on one H100.", "PBEsol relaxation of the bulk, in our DFT code (6 atoms): 36 s on 16 vCPUs (AMD EPYC).", "PBEsol single point of the bicrystal, in our DFT code (318 atoms): 84 s on one H100.", "PBEsol single points of the grains' perfect crystals, in our DFT code (6 atoms): 19 s on one H100.", "RPBE relaxation of the bulk, in our DFT code (6 atoms): 35 s on 16 vCPUs (AMD EPYC).", "RPBE single point of the bicrystal, in our DFT code (318 atoms): 65 s on one H100.", "RPBE single points of the grains' perfect crystals, in our DFT code (6 atoms): 22 s on one H100.", "r²SCAN transmission in our DFT code, 2 runs (472 to 476 atoms): 275 to 295 s each on one H100.", "PBEsol transmission in our DFT code (476 atoms): 201 s on one H100.", "LAK transmission in our DFT code (476 atoms): 694 s on one H100."]}